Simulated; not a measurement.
{"material": "IrSi on InGaP₂(110)", "family": "semiconductors under one contact", "design": {"semiconductor": "InGaP2", "face": "(110)", "contact": "IrSi"}, "name": "IrSi on InGaP₂(110)", "semiconductor": "InGaP2", "semiconductor_face": "(110)", "contact": "IrSi", "contact_structure": "MnP type", "contact_space_group": "Pnma", "spin": "none, so any magnetic order is left out", "terminating_element": null, "segregated_element": null, "method": "Periodic cells of alternating semiconductor and contact, each with two interfaces and its own orientation of the contact, which takes the strain. The learned potential PET-MAD chose each cell's endings and arrangement. Our DFT code then relaxed all but the semiconductor's middle in r²SCAN (PAW, 480 eV). A barrier joins r²SCAN's Fermi level to the bulk's HSE06 band edges through the electrostatic potential in that middle, with spin–orbit coupling in the valence edge. It and the interface energy are means of the cell's two interfaces. The interface energy is against the bulk semiconductor and the strained contact, whose strain energy is the learned potential's, at the chemical potentials given, which are in the middle of any range that is left free, and against the pure element for any added atoms. That with no reservoir has each cell at the potentials that favour it least, of those that the two crystals allow with the difference between the two mixed elements held as given. A relaxation has settled once its forces are under 0.12 eV/Å and the next step promises under 0.03 eV, or once they are under 0.35 eV/Å and two steps have gained under 0.03 eV.", "check_against_measurements": {"summary": "The calculated electron barriers were compared with 84 published values, for cleanly laid metals and a few silicides on 16 semiconductors, and their difference between two semiconductors under one contact was 0.42 eV off (root mean square), or 0.38 eV without two partly finished cases. Diamond, SiC, GaN and ZnO were then set aside, as their barriers had been 0.6 to 1.2 eV off in separate checks of changing the contact, and on the other eleven it was 0.30 eV off, against 0.58 eV for predicting none, with barriers that were 0.16 eV too low on average, and nearly 0.4 eV on ZnS, ZnTe and CdTe. The difference between two contacts on one III–V crystal was worse than predicting none, and so was that between two nitrides or other such compounds on Si or Ge. On Ge, counting a later comparison, six of the seven contacts that were calculated under 0.35 eV measure 0.49 to 0.60. The ordered alloys, InAs, GaSb, AlSb, AlP, BP, BAs, BeTe, CdSe, the polar faces of CdS, compound contacts on any of these but Si and Ge, hole barriers, interface energies and the effect of changing the face are unchecked.", "properties": {"electron barrier": {"bar": "missed, with an error in a change of 0.42 eV, against a bar of 0.40 and 1.50 for predicting no change, once two partly finished cases are counted", "least_change_taken_as_resolved": "0.45 eV"}}, "failed": {"a barrier's change between two contacts on one III–V crystal": "an error in a change of 0.22 eV, against a bar of 0.40 and 0.17 for predicting no change", "a barrier's change between two nitrides or other such compounds on Si or Ge": "an error in a change of 0.36 eV, against a bar of 0.40 and 0.26 for predicting no change"}}, "notes": ["every interface is clean and at 0 K; the search lets the outer 3 to 4 Å of each crystal mix, which for a reactive metal can take up most or all of the contact, as that may be only 11 Å thick", "the search is short and can miss the lowest arrangement, and the barriers have no image lowering or band bending", "the k-mesh is shifted to leave out the zone's centre, so states at a band's very edge aren't sampled; a negative barrier means that the Fermi level lies in the band, and its size is rough", "VASP supplied the band edges' small steps from the k-mesh to the true extrema, and the spin–orbit shift", "the two mixed elements' chemical potentials differ as the energies of formation of InP and GaP do, or as nearly as the contact allows", "InGaP₂ is an ordered crystal, which stands for the alloy with equal parts"], "caution": "Some of these results are doubtful; see the notes after them.", "electron_barrier_eV": 0.84, "hole_barrier_eV": 0.89, "hse06_band_gap_eV": 1.73, "interface_energy_J_per_m2": 1.17, "interface_energy_with_no_reservoir_J_per_m2": 1.39, "values_are": "means over the cells", "cells_without_a_result": 0, "barrier_standard_error_eV": 0.09, "barrier_standard_error_is": "from the difference between a cell's two interfaces", "chemical_potentials_against_the_elements_eV": {"In": -0.35, "Ga": -0.64, "P": -0.35, "Ir": -0.73, "Si": -0.73}, "cells": [{"contact_face": "(001)", "contact_strains_percent": [3.1, -1.6], "area_angstrom2": 91.5, "formula": "Ga24In28Ir40P53Si38", "electron_barrier_eV": 1.05, "hole_barrier_eV": 0.69, "interface_energy_J_per_m2": 1.2, "rough_electron_barriers_at_the_semiconductors_upper_and_lower_faces_from_the_field_in_its_middle_eV": [1.38, 0.71], "k_mesh": [6, 2, 1], "largest_force_eV_per_angstrom": 0.065, "relaxation_settled": true, "thickest_mixed_layer_angstrom": 0.3, "contact_atoms": 78, "contact_atoms_over_3.6_angstrom_from_the_semiconductors": 48, "structure_from_the_learned_potential": {"lattice_angstrom": [[0.0, 5.714, 0.0], [-16.008, 0.0, 0.0], [-4.114, -2.774, 38.789]], "species": ["Si", "Si", "Si", "Si", "Si", "Si", "Si", "Si", "Si", "Si", "Ir", "Ir", "Ir", "Ir", "Ir", "Ir", "Ir", "Ir", "Ir", "Ir", "Si", "Si", "Si", "Si", "In", "In", "In", "In", "P", "P", "P", "P", "P", "P", "P", "P", "Ga", "Ga", "Ga", "Ga", "In", "In", "In", "In", "P", "P", "P", "P", "Ga", "P", "Ga", "P", "Ga", "P", "Ga", "P", "P", "In", "P", "In", "P", "In", "P", "In", "Ga", "P", "Ga", "P", "Ga", "P", "Ga", "P", "P", "In", "P", "In", "P", "In", "P", "In", "Ga", "P", "Ga", "P", "Ga", "P", "Ga", "P", "P", "In", "P", "In", "P", "In", "P", "In", "Ga", "P", "Ga", "P", "Ga", "P", "Ga", "P", "P", "P", "P", "P", "In", "In", "In", "In", "Ga", "Ga", "Ga", "Ga", "P", "P", "P", "P", "P", "P", "P", "P", "In", "In", "In", "In", "Si", "Si", "Si", "P", "Si", "Ir", "Ir", "Ir", "Ir", "Ir", "Ir", "Ir", "Ir", "Ir", "Ir", "Si", "Si", "Si", "Si", "Si", "Si", "Si", "Si", "Si", "Si", "Ir", "Ir", "Ir", "Ir", "Ir", "Ir", "Ir", "Ir", "Ir", "Ir", "Si", "Si", "Si", "Si", "Si", "Si", "Si", "Si", "Si", "Si", "Ir", "Ir", "Ir", "Ir", "Ir", "Ir", "Ir", "Ir", "Ir", "Ir"], "cartesian_positions_angstrom": [[-9.944, 5.216, -16.58], [-13.393, 5.213, -16.393], [-6.498, 5.178, -16.521], [-0.486, 5.168, -16.467], [-3.419, 5.17, -16.516], [-1.949, 3.028, -15.924], [-15.031, 2.98, -15.704], [-4.892, 2.991, -15.781], [-8.104, 2.95, -15.625], [-11.658, 3.129, -15.475], [-0.545, 1.241, -14.858], [-3.34, 1.247, -14.902], [-10.063, 1.246, -14.63], [-6.325, 1.28, -14.631], [-13.486, 1.241, -14.532], [-9.731, 4.148, -14.453], [-13.537, 4.113, -14.303], [-6.453, 4.181, -14.389], [-0.565, 4.11, -14.313], [-3.4, 4.112, -14.363], [-11.698, 5.589, -13.681], [-8.177, 5.925, -13.722], [-15.164, 5.802, -13.388], [-4.721, 5.827, -13.403], [-1.977, 2.203, -12.7], [-10.023, 2.543, -12.211], [-6.056, 2.608, -12.157], [-13.89, 2.536, -12.081], [-15.85, 4.308, -11.864], [-4.071, 4.317, -11.878], [-11.922, 4.323, -11.82], [-8.062, 4.409, -11.992], [-1.993, 1.388, -10.205], [-14.008, 1.243, -9.942], [-6.001, 1.266, -10.016], [-9.99, 1.265, -10.02], [-0.067, 5.707, -9.945], [-3.932, 5.725, -9.956], [-12.007, 5.68, -9.884], [-7.993, 5.666, -9.949], [-2.004, 2.83, -8.063], [-14.018, 2.867, -8.0], [-5.988, 2.848, -8.025], [-9.987, 2.832, -8.023], [-0.024, 4.398, -7.977], [-3.983, 4.404, -7.99], [-11.992, 4.366, -7.943], [-7.993, 4.378, -7.975], [-12.006, 0.0, -6.003], [-14.007, 1.308, -6.003], [-8.004, 0.0, -6.003], [-10.005, 1.308, -6.003], [-4.002, 0.0, -6.003], [-6.003, 1.308, -6.003], [0.0, 0.0, -6.003], [-2.001, 1.308, -6.003], [-12.006, 4.406, -4.002], [-14.007, 2.857, -4.002], [-8.004, 4.406, -4.002], [-10.005, 2.857, -4.002], [-4.002, 4.406, -4.002], [-6.003, 2.857, -4.002], [0.0, 4.406, -4.002], [-2.001, 2.857, -4.002], [-12.006, 0.0, -2.001], [-14.007, 1.308, -2.001], [-8.004, 0.0, -2.001], [-10.005, 1.308, -2.001], [-4.002, 0.0, -2.001], [-6.003, 1.308, -2.001], [0.0, 0.0, -2.001], [-2.001, 1.308, -2.001], [-12.006, 4.406, 0.0], [-14.007, 2.857, 0.0], [-8.004, 4.406, 0.0], [-10.005, 2.857, 0.0], [-4.002, 4.406, 0.0], [-6.003, 2.857, 0.0], [0.0, 4.406, 0.0], [-2.001, 2.857, 0.0], [-12.006, 0.0, 2.001], [-14.007, 1.308, 2.001], [-8.004, 0.0, 2.001], [-10.005, 1.308, 2.001], [-4.002, 0.0, 2.001], [-6.003, 1.308, 2.001], [0.0, 0.0, 2.001], [-2.001, 1.308, 2.001], [-12.006, 4.406, 4.002], [-14.007, 2.857, 4.002], [-8.004, 4.406, 4.002], [-10.005, 2.857, 4.002], [-4.002, 4.406, 4.002], [-6.003, 2.857, 4.002], [0.0, 4.406, 4.002], [-2.001, 2.857, 4.002], [-12.006, 0.0, 6.003], [-14.007, 1.308, 6.003], [-8.004, 0.0, 6.003], [-10.005, 1.308, 6.003], [-4.002, 0.0, 6.003], [-6.003, 1.308, 6.003], [0.0, 0.0, 6.003], [-2.001, 1.308, 6.003], [-4.009, 4.364, 7.907], [-8.018, 4.389, 7.953], [-15.976, 4.386, 7.971], [-12.03, 4.401, 7.994], [-1.978, 2.857, 8.031], [-6.024, 2.846, 8.034], [-10.028, 2.846, 8.057], [-14.001, 2.788, 8.11], [-4.027, 5.718, 9.827], [-7.995, 5.713, 9.919], [-0.018, 5.665, 9.979], [-11.998, 5.7, 10.003], [-2.015, 1.255, 9.979], [-9.991, 1.29, 10.057], [-6.008, 1.305, 10.028], [-14.024, 1.285, 10.193], [-4.021, 4.269, 11.652], [-7.949, 4.336, 11.826], [-0.18, 4.178, 11.834], [-11.873, 4.224, 11.857], [-2.16, 2.557, 12.183], [-9.867, 2.66, 12.263], [-5.992, 2.739, 12.206], [-13.999, 2.679, 12.485], [-0.932, 5.25, 13.693], [-11.221, 5.282, 13.764], [-4.158, 5.311, 13.624], [-14.091, 5.312, 13.952], [-7.751, 5.322, 13.88], [-2.5, 1.217, 14.452], [-9.622, 1.223, 14.513], [-5.833, 1.209, 14.427], [-15.547, 1.334, 14.731], [-12.71, 1.354, 14.724], [-5.824, 4.138, 14.973], [-9.578, 4.165, 15.138], [-2.553, 4.163, 15.153], [-12.667, 4.26, 15.493], [-15.594, 4.234, 15.454], [-7.694, 2.456, 15.578], [-4.247, 2.402, 15.794], [-10.988, 2.395, 16.08], [-1.186, 2.412, 16.13], [-14.109, 2.453, 16.341], [-2.764, 5.946, 16.702], [-9.261, 5.94, 16.706], [-5.97, 5.907, 16.583], [-12.533, 6.033, 17.067], [-15.688, 6.009, 16.99], [-14.156, 4.16, 18.087], [-1.285, 4.166, 17.881], [-4.358, 4.136, 17.61], [-7.592, 4.108, 17.499], [-10.866, 4.123, 17.836], [-14.184, 1.286, 18.504], [-1.368, 1.312, 18.332], [-4.422, 1.295, 18.065], [-7.536, 1.267, 18.003], [-10.723, 1.266, 18.25], [-15.775, 3.157, 19.432], [-2.922, 3.112, 19.209], [-6.024, 3.105, 18.975], [-9.132, 3.112, 19.058], [-12.424, 3.126, 19.306], [-14.09, 5.206, 20.324], [-1.358, 5.24, 20.064], [-4.473, 5.237, 19.773], [-7.586, 5.236, 19.694], [-10.752, 5.206, 19.981], [-15.89, 1.362, 21.032], [-3.048, 1.308, 20.832], [-6.041, 1.317, 20.668], [-9.043, 1.314, 20.742], [-12.276, 1.302, 20.904], [-15.907, 4.227, 21.669], [-3.054, 4.166, 21.441], [-6.054, 4.175, 21.252], [-9.041, 4.173, 21.343], [-12.236, 4.145, 21.59]]}, "structure_relaxed_in_r2scan": {"lattice_angstrom": [[0.0, 5.714, 0.0], [-16.008, 0.0, 0.0], [-4.116, -2.795, 38.742]], "species": ["Si", "Si", "Si", "Si", "Si", "Si", "Si", "Si", "Si", "Si", "Ir", "Ir", "Ir", "Ir", "Ir", "Ir", "Ir", "Ir", "Ir", "Ir", "Si", "Si", "Si", "Si", "In", "In", "In", "In", "P", "P", "P", "P", "P", "P", "P", "P", "Ga", "Ga", "Ga", "Ga", "In", "In", "In", "In", "P", "P", "P", "P", "Ga", "P", "Ga", "P", "Ga", "P", "Ga", "P", "P", "In", "P", "In", "P", "In", "P", "In", "Ga", "P", "Ga", "P", "Ga", "P", "Ga", "P", "P", "In", "P", "In", "P", "In", "P", "In", "Ga", "P", "Ga", "P", "Ga", "P", "Ga", "P", "P", "In", "P", "In", "P", "In", "P", "In", "Ga", "P", "Ga", "P", "Ga", "P", "Ga", "P", "P", "P", "P", "P", "In", "In", "In", "In", "Ga", "Ga", "Ga", "Ga", "P", "P", "P", "P", "P", "P", "P", "P", "In", "In", "In", "In", "Si", "Si", "Si", "P", "Si", "Ir", "Ir", "Ir", "Ir", "Ir", "Ir", "Ir", "Ir", "Ir", "Ir", "Si", "Si", "Si", "Si", "Si", "Si", "Si", "Si", "Si", "Si", "Ir", "Ir", "Ir", "Ir", "Ir", "Ir", "Ir", "Ir", "Ir", "Ir", "Si", "Si", "Si", "Si", "Si", "Si", "Si", "Si", "Si", "Si", "Ir", "Ir", "Ir", "Ir", "Ir", "Ir", "Ir", "Ir", "Ir", "Ir"], "cartesian_positions_angstrom": [[-9.946, 5.22, -16.528], [-13.394, 5.19, -16.398], [-6.507, 5.192, -16.509], [-0.5, 5.172, -16.459], [-3.429, 5.183, -16.504], [-1.956, 3.047, -15.902], [-15.021, 2.987, -15.695], [-4.918, 3.021, -15.76], [-8.134, 3.006, -15.62], [-11.646, 3.149, -15.459], [-0.547, 1.245, -14.871], [-3.34, 1.257, -14.902], [-10.111, 1.244, -14.636], [-6.34, 1.301, -14.65], [-13.467, 1.26, -14.536], [-9.725, 4.157, -14.388], [-13.537, 4.132, -14.3], [-6.493, 4.201, -14.367], [-0.539, 4.118, -14.297], [-3.416, 4.123, -14.341], [-11.72, 5.604, -13.663], [-8.195, 5.992, -13.726], [-15.158, 5.853, -13.393], [-4.741, 5.858, -13.421], [-1.979, 2.234, -12.702], [-10.025, 2.506, -12.198], [-6.097, 2.581, -12.161], [-13.844, 2.513, -12.081], [-15.787, 4.305, -11.897], [-4.145, 4.319, -11.903], [-11.908, 4.32, -11.82], [-8.081, 4.404, -12.057], [-1.985, 1.37, -10.227], [-13.99, 1.234, -9.932], [-6.009, 1.245, -10.015], [-9.986, 1.247, -10.006], [-0.045, 5.697, -9.972], [-3.934, 5.709, -9.982], [-11.996, 5.661, -9.871], [-7.996, 5.635, -9.967], [-2.001, 2.821, -8.076], [-14.022, 2.866, -7.998], [-5.985, 2.842, -8.029], [-9.983, 2.826, -8.016], [-0.025, 4.401, -7.989], [-3.982, 4.403, -7.999], [-11.988, 4.353, -7.932], [-7.994, 4.37, -7.976], [-12.006, 0.0, -6.003], [-14.007, 1.308, -6.003], [-8.004, 0.0, -6.003], [-10.005, 1.308, -6.003], [-4.002, 0.0, -6.003], [-6.003, 1.308, -6.003], [0.0, 0.0, -6.003], [-2.001, 1.308, -6.003], [-12.006, 4.406, -4.002], [-14.007, 2.857, -4.002], [-8.004, 4.406, -4.002], [-10.005, 2.857, -4.002], [-4.002, 4.406, -4.002], [-6.003, 2.857, -4.002], [0.0, 4.406, -4.002], [-2.001, 2.857, -4.002], [-12.006, 0.0, -2.001], [-14.007, 1.308, -2.001], [-8.004, 0.0, -2.001], [-10.005, 1.308, -2.001], [-4.002, 0.0, -2.001], [-6.003, 1.308, -2.001], [0.0, 0.0, -2.001], [-2.001, 1.308, -2.001], [-12.006, 4.406, 0.0], [-14.007, 2.857, 0.0], [-8.004, 4.406, 0.0], [-10.005, 2.857, 0.0], [-4.002, 4.406, 0.0], [-6.003, 2.857, 0.0], [0.0, 4.406, 0.0], [-2.001, 2.857, 0.0], [-12.006, 0.0, 2.001], [-14.007, 1.308, 2.001], [-8.004, 0.0, 2.001], [-10.005, 1.308, 2.001], [-4.002, 0.0, 2.001], [-6.003, 1.308, 2.001], [0.0, 0.0, 2.001], [-2.001, 1.308, 2.001], [-12.006, 4.406, 4.002], [-14.007, 2.857, 4.002], [-8.004, 4.406, 4.002], [-10.005, 2.857, 4.002], [-4.002, 4.406, 4.002], [-6.003, 2.857, 4.002], [0.0, 4.406, 4.002], [-2.001, 2.857, 4.002], [-12.006, 0.0, 6.003], [-14.007, 1.308, 6.003], [-8.004, 0.0, 6.003], [-10.005, 1.308, 6.003], [-4.002, 0.0, 6.003], [-6.003, 1.308, 6.003], [0.0, 0.0, 6.003], [-2.001, 1.308, 6.003], [-4.005, 4.365, 7.913], [-8.01, 4.396, 7.966], [-15.973, 4.378, 7.969], [-12.019, 4.392, 7.988], [-1.975, 2.856, 8.024], [-6.017, 2.847, 8.036], [-10.015, 2.845, 8.055], [-13.995, 2.788, 8.101], [-4.019, 5.724, 9.826], [-7.981, 5.726, 9.925], [-0.006, 5.65, 9.972], [-11.984, 5.7, 9.98], [-2.003, 1.248, 9.972], [-9.978, 1.301, 10.074], [-5.996, 1.317, 10.054], [-14.011, 1.272, 10.174], [-3.997, 4.272, 11.642], [-7.943, 4.351, 11.825], [-0.141, 4.179, 11.856], [-11.88, 4.256, 11.859], [-2.144, 2.548, 12.167], [-9.858, 2.698, 12.264], [-5.98, 2.782, 12.216], [-13.943, 2.671, 12.437], [-0.952, 5.235, 13.702], [-11.232, 5.285, 13.778], [-4.149, 5.274, 13.62], [-14.086, 5.314, 13.88], [-7.759, 5.206, 13.93], [-2.503, 1.215, 14.46], [-9.633, 1.221, 14.504], [-5.819, 1.184, 14.397], [-15.544, 1.304, 14.762], [-12.732, 1.349, 14.743], [-5.8, 4.108, 15.011], [-9.609, 4.152, 15.191], [-2.572, 4.144, 15.172], [-12.68, 4.246, 15.485], [-15.605, 4.202, 15.458], [-7.699, 2.392, 15.591], [-4.259, 2.352, 15.814], [-11.009, 2.381, 16.096], [-1.188, 2.403, 16.132], [-14.109, 2.449, 16.359], [-2.774, 5.956, 16.705], [-9.274, 5.958, 16.719], [-5.961, 5.923, 16.583], [-12.544, 6.03, 17.097], [-15.701, 5.992, 16.992], [-14.163, 4.191, 18.066], [-1.285, 4.188, 17.861], [-4.333, 4.153, 17.593], [-7.58, 4.111, 17.479], [-10.93, 4.151, 17.822], [-14.238, 1.318, 18.501], [-1.376, 1.332, 18.339], [-4.403, 1.309, 18.087], [-7.531, 1.256, 17.986], [-10.732, 1.293, 18.263], [-15.769, 3.164, 19.422], [-2.919, 3.113, 19.198], [-6.022, 3.101, 18.941], [-9.164, 3.124, 19.018], [-12.454, 3.115, 19.293], [-14.102, 5.208, 20.3], [-1.368, 5.244, 20.045], [-4.481, 5.224, 19.749], [-7.614, 5.221, 19.669], [-10.769, 5.214, 19.951], [-15.846, 1.364, 21.019], [-3.069, 1.296, 20.8], [-6.057, 1.312, 20.638], [-9.047, 1.316, 20.709], [-12.291, 1.321, 20.886], [-15.929, 4.221, 21.648], [-3.044, 4.146, 21.412], [-6.065, 4.169, 21.211], [-9.075, 4.173, 21.31], [-12.234, 4.164, 21.579]]}}, {"contact_face": "(001)", "contact_strains_percent": [3.1, 2.5], "area_angstrom2": 114.3, "formula": "Ga30In35Ir48P66Si47", "electron_barrier_eV": 0.91, "hole_barrier_eV": 0.82, "interface_energy_J_per_m2": 1.19, "rough_electron_barriers_at_the_semiconductors_upper_and_lower_faces_from_the_field_in_its_middle_eV": [1.03, 0.79], "k_mesh": [6, 2, 1], "largest_force_eV_per_angstrom": 0.096, "relaxation_settled": true, "thickest_mixed_layer_angstrom": 0.0, "contact_atoms": 95, "contact_atoms_over_3.6_angstrom_from_the_semiconductors": 51, "structure_from_the_learned_potential": {"lattice_angstrom": [[0.0, 5.714, 0.0], [-20.01, 0.0, 0.0], [8.615, -2.784, 38.404]], "species": ["Si", "Si", "Si", "Si", "Si", "Si", "Si", "Si", "Si", "Si", "Si", "Si", "Ir", "Ir", "Ir", "Ir", "Ir", "Ir", "Ir", "Ir", "Ir", "Ir", "Ir", "Ir", "Si", "Si", "Si", "P", "Si", "Si", "In", "In", "In", "In", "In", "P", "P", "P", "P", "P", "P", "P", "P", "Ga", "Ga", "P", "P", "Ga", "Ga", "Ga", "In", "In", "In", "In", "In", "P", "P", "P", "P", "P", "Ga", "P", "Ga", "P", "Ga", "P", "Ga", "P", "Ga", "P", "P", "In", "P", "In", "P", "In", "P", "In", "P", "In", "Ga", "P", "Ga", "P", "Ga", "P", "Ga", "P", "Ga", "P", "P", "In", "P", "In", "P", "In", "P", "In", "P", "In", "Ga", "P", "Ga", "P", "Ga", "P", "Ga", "P", "Ga", "P", "P", "In", "P", "In", "P", "In", "P", "In", "P", "In", "Ga", "P", "Ga", "P", "Ga", "P", "Ga", "P", "Ga", "P", "P", "P", "P", "P", "P", "In", "In", "In", "In", "In", "Ga", "Ga", "Ga", "Ga", "P", "P", "P", "Ga", "P", "P", "P", "P", "P", "P", "P", "In", "In", "In", "In", "In", "Si", "Si", "Si", "Si", "Si", "Si", "Ir", "Ir", "Ir", "Ir", "Ir", "Ir", "Ir", "Ir", "Ir", "Ir", "Ir", "Ir", "Si", "Si", "Si", "Si", "Si", "Si", "Si", "Si", "Si", "Si", "Si", "Si", "Ir", "Ir", "Ir", "Ir", "Ir", "Ir", "Ir", "Ir", "Ir", "Ir", "Ir", "Ir", "Si", "Si", "Si", "Si", "Si", "Si", "Si", "Si", "Si", "Si", "Si", "Si", "Ir", "Ir", "Ir", "Ir", "Ir", "Ir", "Ir", "Ir", "Ir", "Ir", "Ir", "Ir"], "cartesian_positions_angstrom": [[-6.648, 5.363, -16.72], [-9.985, 5.144, -16.574], [-3.036, 5.028, -16.428], [-19.664, 5.03, -16.327], [-16.33, 5.002, -16.651], [-12.984, 5.14, -16.648], [-18.016, 2.926, -15.738], [-11.336, 2.506, -15.49], [-4.536, 2.531, -15.368], [-1.29, 3.027, -15.393], [-8.116, 3.16, -15.577], [-14.661, 3.093, -15.719], [-16.067, 1.086, -15.077], [-19.892, 1.093, -14.616], [-13.278, 1.3, -14.669], [-9.464, 1.336, -14.447], [-6.573, 1.302, -14.712], [-2.735, 1.281, -14.376], [-6.072, 4.208, -14.79], [-9.972, 4.21, -14.464], [-3.157, 4.204, -14.204], [-12.834, 4.19, -14.487], [-16.506, 3.937, -14.276], [-19.432, 3.992, -14.095], [-17.893, 5.81, -14.182], [-4.743, 5.983, -13.66], [-11.402, 6.042, -13.683], [-1.255, 5.352, -13.468], [-7.945, 5.266, -13.691], [-14.719, 5.416, -13.69], [-17.933, 2.309, -12.586], [-13.738, 2.533, -12.296], [-2.337, 2.553, -12.069], [-6.214, 2.636, -12.263], [-9.825, 2.54, -12.084], [-11.722, 4.415, -12.056], [-4.382, 4.482, -11.944], [-0.387, 4.272, -11.814], [-15.574, 4.324, -11.953], [-8.027, 4.318, -11.658], [-17.976, 1.319, -10.209], [-13.932, 1.271, -10.071], [-2.066, 1.256, -9.939], [0.007, 5.74, -9.991], [-15.969, 5.694, -10.044], [-6.015, 1.319, -10.032], [-10.005, 1.258, -9.934], [-11.978, 5.637, -9.968], [-4.06, 5.674, -9.9], [-7.983, 5.729, -9.808], [-17.988, 2.822, -8.086], [-14.009, 2.825, -8.05], [-1.991, 2.879, -7.996], [-10.015, 2.861, -7.99], [-6.008, 2.834, -8.017], [-19.978, 4.412, -8.013], [-16.003, 4.407, -8.031], [-12.02, 4.373, -7.977], [-4.017, 4.372, -7.948], [-7.999, 4.37, -7.91], [-16.008, 0.0, -6.003], [-18.009, 1.308, -6.003], [-12.006, 0.0, -6.003], [-14.007, 1.308, -6.003], [-8.004, 0.0, -6.003], [-10.005, 1.308, -6.003], [-4.002, 0.0, -6.003], [-6.003, 1.308, -6.003], [0.0, 0.0, -6.003], [-2.001, 1.308, -6.003], [-16.008, 4.406, -4.002], [-18.009, 2.857, -4.002], [-12.006, 4.406, -4.002], [-14.007, 2.857, -4.002], [-8.004, 4.406, -4.002], [-10.005, 2.857, -4.002], [-4.002, 4.406, -4.002], [-6.003, 2.857, -4.002], [0.0, 4.406, -4.002], [-2.001, 2.857, -4.002], [-16.008, 0.0, -2.001], [-18.009, 1.308, -2.001], [-12.006, 0.0, -2.001], [-14.007, 1.308, -2.001], [-8.004, 0.0, -2.001], [-10.005, 1.308, -2.001], [-4.002, 0.0, -2.001], [-6.003, 1.308, -2.001], [0.0, 0.0, -2.001], [-2.001, 1.308, -2.001], [-16.008, 4.406, 0.0], [-18.009, 2.857, 0.0], [-12.006, 4.406, 0.0], [-14.007, 2.857, 0.0], [-8.004, 4.406, 0.0], [-10.005, 2.857, 0.0], [-4.002, 4.406, 0.0], [-6.003, 2.857, 0.0], [0.0, 4.406, 0.0], [-2.001, 2.857, 0.0], [-16.008, 0.0, 2.001], [-18.009, 1.308, 2.001], [-12.006, 0.0, 2.001], [-14.007, 1.308, 2.001], [-8.004, 0.0, 2.001], [-10.005, 1.308, 2.001], [-4.002, 0.0, 2.001], [-6.003, 1.308, 2.001], [0.0, 0.0, 2.001], [-2.001, 1.308, 2.001], [-16.008, 4.406, 4.002], [-18.009, 2.857, 4.002], [-12.006, 4.406, 4.002], [-14.007, 2.857, 4.002], [-8.004, 4.406, 4.002], [-10.005, 2.857, 4.002], [-4.002, 4.406, 4.002], [-6.003, 2.857, 4.002], [0.0, 4.406, 4.002], [-2.001, 2.857, 4.002], [-16.008, 0.0, 6.003], [-18.009, 1.308, 6.003], [-12.006, 0.0, 6.003], [-14.007, 1.308, 6.003], [-8.004, 0.0, 6.003], [-10.005, 1.308, 6.003], [-4.002, 0.0, 6.003], [-6.003, 1.308, 6.003], [0.0, 0.0, 6.003], [-2.001, 1.308, 6.003], [-8.004, 4.366, 7.912], [-3.981, 4.379, 7.957], [-12.016, 4.38, 7.911], [-16.029, 4.38, 7.98], [-0.005, 4.414, 8.073], [-14.02, 2.849, 8.026], [-10.007, 2.848, 8.019], [-5.992, 2.849, 8.034], [-18.041, 2.835, 8.057], [-1.986, 2.805, 8.092], [-8.02, 5.685, 9.846], [-11.971, 5.731, 9.83], [-4.065, 5.699, 9.921], [-16.002, 5.705, 9.936], [-9.986, 1.297, 9.995], [-6.054, 1.286, 10.014], [-14.008, 1.283, 10.016], [0.022, 5.656, 10.155], [-2.018, 1.24, 10.13], [-17.997, 1.3, 10.112], [-11.935, 4.207, 11.59], [-4.25, 4.219, 11.732], [-8.036, 4.355, 11.774], [-15.964, 4.418, 11.98], [-0.27, 4.328, 12.244], [-9.941, 2.68, 12.198], [-6.194, 2.604, 12.228], [-13.723, 2.468, 12.29], [-2.287, 2.676, 12.262], [-17.404, 2.238, 12.445], [-17.343, 5.038, 13.911], [-4.526, 5.101, 13.791], [-14.616, 5.153, 13.728], [-11.481, 5.173, 13.546], [-8.056, 5.568, 13.706], [-1.028, 5.782, 13.784], [-19.414, 4.081, 14.568], [-13.06, 1.12, 14.468], [-6.071, 1.11, 14.532], [-9.987, 1.107, 14.361], [-2.987, 1.157, 14.533], [-18.957, 1.166, 14.399], [-15.983, 1.244, 14.668], [-9.808, 4.018, 14.958], [-12.937, 4.046, 15.129], [-6.575, 4.036, 14.938], [-2.541, 4.054, 14.885], [-15.827, 4.116, 15.476], [-8.089, 2.188, 15.613], [-0.928, 2.233, 15.492], [-11.366, 2.291, 15.893], [-4.554, 2.794, 15.293], [-17.658, 2.463, 15.91], [-14.388, 2.258, 16.124], [-19.305, 5.831, 16.5], [-6.416, 5.722, 16.665], [-9.686, 5.786, 16.578], [-12.851, 5.82, 16.729], [-2.676, 5.737, 16.63], [-16.09, 5.967, 16.968], [-17.865, 4.118, 17.601], [-0.932, 4.064, 17.322], [-4.525, 4.058, 17.302], [-8.041, 3.954, 17.498], [-11.239, 4.03, 17.624], [-14.307, 4.021, 17.803], [-17.898, 1.253, 18.128], [-0.976, 1.237, 17.754], [-4.546, 1.19, 17.516], [-8.063, 1.123, 17.926], [-11.208, 1.172, 18.091], [-14.329, 1.172, 18.309], [-19.531, 3.106, 18.948], [-2.763, 3.059, 18.526], [-6.18, 3.107, 18.706], [-9.565, 3.009, 18.974], [-12.73, 2.991, 19.168], [-16.135, 2.991, 18.944], [-17.923, 5.177, 19.884], [-1.205, 5.2, 19.482], [-4.418, 5.276, 19.415], [-7.828, 5.061, 19.715], [-11.157, 5.065, 19.819], [-14.399, 5.082, 19.944], [-19.716, 1.298, 20.509], [-2.83, 1.337, 20.14], [-6.003, 1.332, 20.366], [-9.527, 1.163, 20.504], [-12.668, 1.162, 20.757], [-16.227, 1.297, 20.761], [-19.8, 4.193, 21.178], [-2.839, 4.161, 20.942], [-5.902, 4.214, 20.909], [-9.523, 4.009, 21.254], [-12.779, 4.032, 21.346], [-16.166, 4.113, 21.154]]}, "structure_relaxed_in_r2scan": {"lattice_angstrom": [[0.0, 5.714, 0.0], [-20.01, 0.0, 0.0], [8.571, -2.866, 38.357]], "species": ["Si", "Si", "Si", "Si", "Si", "Si", "Si", "Si", "Si", "Si", "Si", "Si", "Ir", "Ir", "Ir", "Ir", "Ir", "Ir", "Ir", "Ir", "Ir", "Ir", "Ir", "Ir", "Si", "Si", "Si", "P", "Si", "Si", "In", "In", "In", "In", "In", "P", "P", "P", "P", "P", "P", "P", "P", "Ga", "Ga", "P", "P", "Ga", "Ga", "Ga", "In", "In", "In", "In", "In", "P", "P", "P", "P", "P", "Ga", "P", "Ga", "P", "Ga", "P", "Ga", "P", "Ga", "P", "P", "In", "P", "In", "P", "In", "P", "In", "P", "In", "Ga", "P", "Ga", "P", "Ga", "P", "Ga", "P", "Ga", "P", "P", "In", "P", "In", "P", "In", "P", "In", "P", "In", "Ga", "P", "Ga", "P", "Ga", "P", "Ga", "P", "Ga", "P", "P", "In", "P", "In", "P", "In", "P", "In", "P", "In", "Ga", "P", "Ga", "P", "Ga", "P", "Ga", "P", "Ga", "P", "P", "P", "P", "P", "P", "In", "In", "In", "In", "In", "Ga", "Ga", "Ga", "Ga", "P", "P", "P", "Ga", "P", "P", "P", "P", "P", "P", "P", "In", "In", "In", "In", "In", "Si", "Si", "Si", "Si", "Si", "Si", "Ir", "Ir", "Ir", "Ir", "Ir", "Ir", "Ir", "Ir", "Ir", "Ir", "Ir", "Ir", "Si", "Si", "Si", "Si", "Si", "Si", "Si", "Si", "Si", "Si", "Si", "Si", "Ir", "Ir", "Ir", "Ir", "Ir", "Ir", "Ir", "Ir", "Ir", "Ir", "Ir", "Ir", "Si", "Si", "Si", "Si", "Si", "Si", "Si", "Si", "Si", "Si", "Si", "Si", "Ir", "Ir", "Ir", "Ir", "Ir", "Ir", "Ir", "Ir", "Ir", "Ir", "Ir", "Ir"], "cartesian_positions_angstrom": [[-6.598, 5.401, -16.62], [-9.954, 5.218, -16.529], [-2.949, 5.132, -16.467], [-19.614, 5.034, -16.303], [-16.292, 5.082, -16.68], [-12.99, 5.197, -16.628], [-18.046, 2.921, -15.716], [-11.326, 2.499, -15.454], [-4.532, 2.508, -15.295], [-1.263, 3.07, -15.42], [-8.105, 3.203, -15.511], [-14.659, 3.113, -15.741], [-16.094, 1.092, -15.079], [-19.8, 1.144, -14.607], [-13.29, 1.308, -14.75], [-9.435, 1.373, -14.428], [-6.559, 1.342, -14.687], [-2.652, 1.34, -14.417], [-6.043, 4.236, -14.695], [-10.019, 4.235, -14.454], [-3.152, 4.258, -14.286], [-12.848, 4.214, -14.502], [-16.5, 3.944, -14.315], [-19.399, 4.049, -14.099], [-17.835, 5.874, -13.934], [-4.678, 6.045, -13.665], [-11.407, 6.083, -13.709], [-1.243, 5.374, -13.505], [-7.972, 5.296, -13.678], [-14.72, 5.442, -13.696], [-17.955, 2.437, -12.496], [-13.701, 2.533, -12.333], [-2.38, 2.615, -12.076], [-6.238, 2.587, -12.217], [-9.82, 2.577, -12.077], [-11.724, 4.427, -12.116], [-4.394, 4.453, -11.979], [-0.401, 4.301, -11.837], [-15.554, 4.314, -11.969], [-8.006, 4.325, -11.647], [-17.982, 1.328, -10.172], [-13.93, 1.266, -10.099], [-2.088, 1.252, -9.972], [-0.008, 5.751, -9.989], [-15.967, 5.695, -10.054], [-6.022, 1.305, -9.996], [-10.009, 1.255, -9.943], [-11.975, 5.627, -9.991], [-4.075, 5.659, -9.92], [-7.992, 5.725, -9.801], [-17.99, 2.842, -8.067], [-14.008, 2.815, -8.066], [-1.998, 2.861, -8.012], [-10.03, 2.853, -7.994], [-6.009, 2.845, -8.006], [-19.994, 4.412, -8.013], [-15.996, 4.411, -8.034], [-12.025, 4.375, -7.982], [-4.013, 4.371, -7.954], [-8.012, 4.362, -7.907], [-16.008, 0.0, -6.003], [-18.009, 1.308, -6.003], [-12.006, 0.0, -6.003], [-14.007, 1.308, -6.003], [-8.004, 0.0, -6.003], [-10.005, 1.308, -6.003], [-4.002, 0.0, -6.003], [-6.003, 1.308, -6.003], [0.0, 0.0, -6.003], [-2.001, 1.308, -6.003], [-16.008, 4.406, -4.002], [-18.009, 2.857, -4.002], [-12.006, 4.406, -4.002], [-14.007, 2.857, -4.002], [-8.004, 4.406, -4.002], [-10.005, 2.857, -4.002], [-4.002, 4.406, -4.002], [-6.003, 2.857, -4.002], [0.0, 4.406, -4.002], [-2.001, 2.857, -4.002], [-16.008, 0.0, -2.001], [-18.009, 1.308, -2.001], [-12.006, 0.0, -2.001], [-14.007, 1.308, -2.001], [-8.004, 0.0, -2.001], [-10.005, 1.308, -2.001], [-4.002, 0.0, -2.001], [-6.003, 1.308, -2.001], [0.0, 0.0, -2.001], [-2.001, 1.308, -2.001], [-16.008, 4.406, 0.0], [-18.009, 2.857, 0.0], [-12.006, 4.406, 0.0], [-14.007, 2.857, 0.0], [-8.004, 4.406, 0.0], [-10.005, 2.857, 0.0], [-4.002, 4.406, 0.0], [-6.003, 2.857, 0.0], [0.0, 4.406, 0.0], [-2.001, 2.857, 0.0], [-16.008, 0.0, 2.001], [-18.009, 1.308, 2.001], [-12.006, 0.0, 2.001], [-14.007, 1.308, 2.001], [-8.004, 0.0, 2.001], [-10.005, 1.308, 2.001], [-4.002, 0.0, 2.001], [-6.003, 1.308, 2.001], [0.0, 0.0, 2.001], [-2.001, 1.308, 2.001], [-16.008, 4.406, 4.002], [-18.009, 2.857, 4.002], [-12.006, 4.406, 4.002], [-14.007, 2.857, 4.002], [-8.004, 4.406, 4.002], [-10.005, 2.857, 4.002], [-4.002, 4.406, 4.002], [-6.003, 2.857, 4.002], [0.0, 4.406, 4.002], [-2.001, 2.857, 4.002], [-16.008, 0.0, 6.003], [-18.009, 1.308, 6.003], [-12.006, 0.0, 6.003], [-14.007, 1.308, 6.003], [-8.004, 0.0, 6.003], [-10.005, 1.308, 6.003], [-4.002, 0.0, 6.003], [-6.003, 1.308, 6.003], [0.0, 0.0, 6.003], [-2.001, 1.308, 6.003], [-7.995, 4.368, 7.908], [-3.971, 4.38, 7.959], [-12.004, 4.385, 7.912], [-16.028, 4.372, 7.971], [-0.002, 4.406, 8.077], [-14.011, 2.855, 8.023], [-10.0, 2.854, 8.016], [-5.981, 2.856, 8.027], [-18.038, 2.826, 8.063], [-1.977, 2.796, 8.1], [-8.0, 5.699, 9.825], [-11.957, 5.751, 9.817], [-4.069, 5.701, 9.92], [-15.997, 5.679, 9.934], [-9.963, 1.317, 10.009], [-6.047, 1.305, 10.016], [-14.005, 1.279, 10.005], [0.021, 5.626, 10.174], [-2.016, 1.226, 10.142], [-18.002, 1.28, 10.116], [-11.916, 4.21, 11.553], [-4.254, 4.204, 11.704], [-8.022, 4.413, 11.76], [-15.972, 4.402, 11.98], [-0.314, 4.337, 12.306], [-9.9, 2.725, 12.203], [-6.216, 2.628, 12.239], [-13.62, 2.445, 12.265], [-2.318, 2.655, 12.274], [-17.262, 2.168, 12.417], [-17.358, 5.036, 13.877], [-4.475, 5.093, 13.755], [-14.655, 5.154, 13.744], [-11.545, 5.138, 13.533], [-8.002, 5.584, 13.716], [-1.054, 5.813, 13.827], [-19.43, 4.101, 14.658], [-13.052, 1.104, 14.457], [-5.99, 1.081, 14.509], [-9.99, 1.04, 14.304], [-3.031, 1.176, 14.552], [-18.981, 1.181, 14.384], [-16.044, 1.23, 14.667], [-9.83, 3.956, 14.963], [-12.959, 4.008, 15.13], [-6.616, 3.982, 14.944], [-2.493, 4.06, 14.905], [-15.866, 4.082, 15.473], [-8.071, 2.12, 15.583], [-0.954, 2.219, 15.546], [-11.379, 2.246, 15.86], [-4.552, 2.879, 15.187], [-17.654, 2.424, 15.932], [-14.44, 2.207, 16.106], [-19.315, 5.856, 16.497], [-6.43, 5.673, 16.624], [-9.701, 5.768, 16.544], [-12.877, 5.815, 16.72], [-2.644, 5.739, 16.632], [-16.107, 5.917, 16.992], [-17.924, 4.122, 17.547], [-0.917, 4.082, 17.331], [-4.536, 3.961, 17.309], [-8.088, 3.94, 17.449], [-11.246, 4.029, 17.568], [-14.283, 4.002, 17.756], [-17.925, 1.274, 18.139], [-0.959, 1.236, 17.799], [-4.559, 1.119, 17.418], [-8.069, 1.093, 17.867], [-11.214, 1.168, 18.048], [-14.337, 1.148, 18.293], [-19.534, 3.09, 18.967], [-2.747, 3.007, 18.487], [-6.235, 3.052, 18.643], [-9.574, 2.945, 18.927], [-12.736, 2.954, 19.131], [-16.132, 2.984, 18.906], [-18.018, 5.206, 19.827], [-1.198, 5.181, 19.501], [-4.452, 5.292, 19.36], [-7.871, 5.022, 19.675], [-11.172, 5.069, 19.726], [-14.4, 5.031, 19.933], [-19.713, 1.276, 20.522], [-2.849, 1.314, 20.142], [-5.996, 1.298, 20.282], [-9.508, 1.105, 20.468], [-12.65, 1.117, 20.689], [-16.233, 1.392, 20.758], [-19.814, 4.15, 21.191], [-2.891, 4.143, 20.878], [-5.912, 4.168, 20.854], [-9.629, 3.938, 21.197], [-12.692, 3.979, 21.309], [-16.291, 4.232, 21.056]]}}, {"contact_face": "(010)", "contact_strains_percent": [3.1, -4.2], "area_angstrom2": 68.6, "formula": "Ga24In21Ir36P45Si36", "electron_barrier_eV": 0.76, "hole_barrier_eV": 0.97, "interface_energy_J_per_m2": 1.22, "rough_electron_barriers_at_the_semiconductors_upper_and_lower_faces_from_the_field_in_its_middle_eV": [0.87, 0.65], "k_mesh": [6, 2, 1], "largest_force_eV_per_angstrom": 0.116, "relaxation_settled": true, "thickest_mixed_layer_angstrom": 0.0, "contact_atoms": 72, "contact_atoms_over_3.6_angstrom_from_the_semiconductors": 50, "structure_from_the_learned_potential": {"lattice_angstrom": [[0.0, 5.714, 0.0], [-12.006, 0.0, 0.0], [2.29, -2.123, 45.499]], "species": ["Si", "Ir", "Ir", "Si", "Si", "Ir", "Si", "Ir", "Si", "Si", "Ir", "Ir", "Si", "Si", "Ir", "Ir", "P", "Ga", "P", "P", "Ga", "Ga", "In", "P", "In", "In", "P", "P", "P", "Ga", "P", "P", "Ga", "Ga", "In", "In", "In", "P", "P", "P", "Ga", "P", "Ga", "P", "Ga", "P", "P", "In", "P", "In", "P", "In", "Ga", "P", "Ga", "P", "Ga", "P", "P", "In", "P", "In", "P", "In", "Ga", "P", "Ga", "P", "Ga", "P", "P", "In", "P", "In", "P", "In", "Ga", "P", "Ga", "P", "Ga", "P", "P", "P", "P", "In", "In", "In", "Ga", "Ga", "Ga", "P", "P", "P", "P", "P", "In", "P", "In", "In", "Ga", "Ga", "P", "P", "Ga", "P", "Ir", "Si", "Si", "Si", "Si", "Ir", "Ir", "Ir", "Si", "Ir", "Ir", "Ir", "Si", "Ir", "Si", "Si", "Ir", "Ir", "Si", "Si", "Ir", "Ir", "Si", "Si", "Si", "Si", "Si", "Si", "Ir", "Ir", "Ir", "Ir", "Ir", "Ir", "Si", "Si", "Ir", "Ir", "Si", "Si", "Si", "Si", "Si", "Si", "Ir", "Ir", "Ir", "Ir", "Ir", "Ir", "Si", "Si", "Ir", "Ir", "Si", "Si"], "cartesian_positions_angstrom": [[-10.685, 2.347, -17.798], [-8.482, 3.405, -17.826], [-9.127, 0.538, -17.817], [-4.731, 2.292, -17.638], [-6.858, 5.248, -17.688], [-3.158, 0.542, -17.549], [-0.892, 5.176, -17.57], [-2.488, 3.406, -17.52], [-4.029, 4.484, -16.057], [-1.67, 1.692, -15.982], [-6.147, 3.271, -16.017], [-11.831, 3.372, -15.999], [-8.079, 1.733, -16.021], [-9.636, 4.561, -16.022], [-11.483, 0.556, -15.931], [-5.866, 0.403, -15.652], [-10.149, 2.106, -14.748], [-7.714, 4.885, -14.487], [-5.118, 2.136, -14.288], [-2.899, 1.804, -14.037], [-0.126, 4.926, -14.066], [-3.839, 5.377, -13.869], [-9.958, 2.739, -12.238], [-7.973, 4.336, -12.129], [-5.937, 2.862, -11.956], [-2.083, 2.888, -11.891], [0.011, 4.291, -11.871], [-4.024, 4.483, -11.738], [-9.978, 1.276, -10.138], [-8.0, 5.64, -10.086], [-6.033, 1.29, -9.996], [-1.976, 1.302, -9.947], [-11.986, 5.719, -9.959], [-4.004, 5.79, -9.832], [-9.98, 2.803, -8.061], [-6.04, 2.861, -7.994], [-1.974, 2.886, -7.968], [-8.024, 4.411, -8.035], [-11.962, 4.395, -7.994], [-4.011, 4.381, -7.95], [-8.004, 0.0, -6.003], [-10.005, 1.308, -6.003], [-4.002, 0.0, -6.003], [-6.003, 1.308, -6.003], [0.0, 0.0, -6.003], [-2.001, 1.308, -6.003], [-8.004, 4.406, -4.002], [-10.005, 2.857, -4.002], [-4.002, 4.406, -4.002], [-6.003, 2.857, -4.002], [0.0, 4.406, -4.002], [-2.001, 2.857, -4.002], [-8.004, 0.0, -2.001], [-10.005, 1.308, -2.001], [-4.002, 0.0, -2.001], [-6.003, 1.308, -2.001], [0.0, 0.0, -2.001], [-2.001, 1.308, -2.001], [-8.004, 4.406, 0.0], [-10.005, 2.857, 0.0], [-4.002, 4.406, 0.0], [-6.003, 2.857, 0.0], [0.0, 4.406, 0.0], [-2.001, 2.857, 0.0], [-8.004, 0.0, 2.001], [-10.005, 1.308, 2.001], [-4.002, 0.0, 2.001], [-6.003, 1.308, 2.001], [0.0, 0.0, 2.001], [-2.001, 1.308, 2.001], [-8.004, 4.406, 4.002], [-10.005, 2.857, 4.002], [-4.002, 4.406, 4.002], [-6.003, 2.857, 4.002], [0.0, 4.406, 4.002], [-2.001, 2.857, 4.002], [-8.004, 0.0, 6.003], [-10.005, 1.308, 6.003], [-4.002, 0.0, 6.003], [-6.003, 1.308, 6.003], [0.0, 0.0, 6.003], [-2.001, 1.308, 6.003], [-11.996, 4.39, 7.972], [-4.02, 4.393, 7.989], [-8.008, 4.41, 8.003], [-2.007, 2.864, 7.993], [-9.993, 2.838, 8.024], [-6.023, 2.842, 8.033], [-11.99, 5.713, 9.937], [-4.036, 5.716, 9.958], [-8.004, 5.707, 10.004], [-2.014, 1.258, 9.96], [-10.001, 1.313, 10.052], [-6.011, 1.313, 10.072], [-0.048, 4.384, 11.878], [-4.082, 4.324, 11.903], [-2.036, 2.841, 11.912], [-7.952, 4.398, 11.98], [-9.989, 2.932, 12.06], [-6.079, 2.718, 12.212], [-0.002, 5.676, 13.825], [-3.469, 5.122, 13.969], [-10.034, 1.307, 13.968], [-2.01, 1.381, 13.99], [-8.226, 5.454, 14.1], [-6.232, 1.437, 14.464], [-4.016, 1.287, 15.702], [-7.597, 2.38, 16.049], [-11.359, 5.192, 16.058], [-1.807, 2.338, 16.061], [-5.371, 5.166, 16.237], [-9.126, 4.288, 16.158], [-3.233, 4.226, 16.191], [-9.811, 1.44, 16.277], [-2.568, 0.342, 17.607], [-0.377, 1.324, 17.588], [-6.768, 4.104, 17.673], [-0.798, 4.186, 17.626], [-4.569, 2.991, 17.664], [-6.194, 1.26, 17.744], [-10.69, 3.153, 17.657], [-8.388, 5.932, 17.699], [-3.222, 4.107, 19.298], [-9.248, 4.134, 19.306], [-11.498, 5.173, 19.345], [-5.416, 5.132, 19.399], [-3.804, 1.241, 19.443], [-9.878, 1.289, 19.253], [-1.599, 2.295, 19.381], [-7.652, 2.299, 19.379], [-2.425, 0.228, 21.073], [-8.478, 0.242, 20.987], [-4.585, 3.113, 21.042], [-10.61, 3.113, 21.015], [-0.814, 4.145, 21.054], [-6.795, 4.165, 21.031], [-0.232, 1.294, 21.059], [-6.289, 1.314, 21.017], [-3.27, 4.08, 22.764], [-9.253, 4.064, 22.698], [-11.455, 5.14, 22.735], [-5.5, 5.13, 22.769], [-3.831, 1.222, 22.697], [-9.78, 1.209, 22.697], [-1.613, 2.294, 22.741], [-7.568, 2.261, 22.767], [-2.467, 0.28, 24.419], [-8.502, 0.244, 24.44], [-4.607, 3.076, 24.443], [-10.59, 3.13, 24.425], [-0.791, 4.187, 24.434], [-6.859, 4.144, 24.506], [-0.243, 1.327, 24.414], [-6.226, 1.28, 24.515], [-3.211, 4.067, 26.105], [-9.338, 4.084, 26.202], [-11.523, 5.138, 26.177], [-5.372, 5.135, 26.072], [-3.729, 1.217, 26.198], [-9.855, 1.235, 26.17], [-1.533, 2.27, 26.17], [-7.685, 2.302, 26.078]]}, "structure_relaxed_in_r2scan": {"lattice_angstrom": [[0.0, 5.714, 0.0], [-12.006, 0.0, 0.0], [2.32, -2.096, 45.263]], "species": ["Si", "Ir", "Ir", "Si", "Si", "Ir", "Si", "Ir", "Si", "Si", "Ir", "Ir", "Si", "Si", "Ir", "Ir", "P", "Ga", "P", "P", "Ga", "Ga", "In", "P", "In", "In", "P", "P", "P", "Ga", "P", "P", "Ga", "Ga", "In", "In", "In", "P", "P", "P", "Ga", "P", "Ga", "P", "Ga", "P", "P", "In", "P", "In", "P", "In", "Ga", "P", "Ga", "P", "Ga", "P", "P", "In", "P", "In", "P", "In", "Ga", "P", "Ga", "P", "Ga", "P", "P", "In", "P", "In", "P", "In", "Ga", "P", "Ga", "P", "Ga", "P", "P", "P", "P", "In", "In", "In", "Ga", "Ga", "Ga", "P", "P", "P", "P", "P", "In", "P", "In", "In", "Ga", "Ga", "P", "P", "Ga", "P", "Ir", "Si", "Si", "Si", "Si", "Ir", "Ir", "Ir", "Si", "Ir", "Ir", "Ir", "Si", "Ir", "Si", "Si", "Ir", "Ir", "Si", "Si", "Ir", "Ir", "Si", "Si", "Si", "Si", "Si", "Si", "Ir", "Ir", "Ir", "Ir", "Ir", "Ir", "Si", "Si", "Ir", "Ir", "Si", "Si", "Si", "Si", "Si", "Si", "Ir", "Ir", "Ir", "Ir", "Ir", "Ir", "Si", "Si", "Ir", "Ir", "Si", "Si"], "cartesian_positions_angstrom": [[-10.68, 2.319, -17.754], [-8.501, 3.332, -17.808], [-9.182, 0.474, -17.79], [-4.745, 2.282, -17.649], [-6.957, 5.198, -17.651], [-3.179, 0.495, -17.545], [-0.946, 5.19, -17.537], [-2.551, 3.365, -17.506], [-4.011, 4.469, -15.974], [-1.708, 1.653, -15.977], [-6.159, 3.294, -16.045], [-11.951, 3.398, -16.06], [-8.072, 1.682, -16.026], [-9.674, 4.531, -15.978], [-11.493, 0.563, -15.928], [-5.848, 0.417, -15.73], [-10.122, 2.095, -14.754], [-7.719, 4.921, -14.506], [-5.126, 2.101, -14.31], [-2.909, 1.824, -14.031], [-0.241, 4.95, -14.094], [-3.637, 5.322, -13.824], [-9.968, 2.772, -12.261], [-7.97, 4.364, -12.137], [-5.952, 2.846, -11.993], [-2.087, 2.878, -11.865], [-0.003, 4.301, -11.898], [-4.037, 4.462, -11.715], [-9.971, 1.291, -10.155], [-7.985, 5.655, -10.091], [-6.02, 1.3, -10.003], [-1.97, 1.286, -9.938], [-11.969, 5.718, -9.976], [-4.002, 5.782, -9.826], [-9.979, 2.802, -8.074], [-6.042, 2.862, -8.006], [-1.967, 2.886, -7.978], [-8.024, 4.418, -8.035], [-11.958, 4.401, -7.997], [-4.009, 4.379, -7.938], [-8.004, 0.0, -6.003], [-10.005, 1.308, -6.003], [-4.002, 0.0, -6.003], [-6.003, 1.308, -6.003], [0.0, 0.0, -6.003], [-2.001, 1.308, -6.003], [-8.004, 4.406, -4.002], [-10.005, 2.857, -4.002], [-4.002, 4.406, -4.002], [-6.003, 2.857, -4.002], [0.0, 4.406, -4.002], [-2.001, 2.857, -4.002], [-8.004, 0.0, -2.001], [-10.005, 1.308, -2.001], [-4.002, 0.0, -2.001], [-6.003, 1.308, -2.001], [0.0, 0.0, -2.001], [-2.001, 1.308, -2.001], [-8.004, 4.406, 0.0], [-10.005, 2.857, 0.0], [-4.002, 4.406, 0.0], [-6.003, 2.857, 0.0], [0.0, 4.406, 0.0], [-2.001, 2.857, 0.0], [-8.004, 0.0, 2.001], [-10.005, 1.308, 2.001], [-4.002, 0.0, 2.001], [-6.003, 1.308, 2.001], [0.0, 0.0, 2.001], [-2.001, 1.308, 2.001], [-8.004, 4.406, 4.002], [-10.005, 2.857, 4.002], [-4.002, 4.406, 4.002], [-6.003, 2.857, 4.002], [0.0, 4.406, 4.002], [-2.001, 2.857, 4.002], [-8.004, 0.0, 6.003], [-10.005, 1.308, 6.003], [-4.002, 0.0, 6.003], [-6.003, 1.308, 6.003], [0.0, 0.0, 6.003], [-2.001, 1.308, 6.003], [-11.997, 4.396, 7.986], [-4.013, 4.4, 7.995], [-8.004, 4.414, 8.011], [-2.006, 2.859, 8.012], [-9.992, 2.84, 8.035], [-6.014, 2.848, 8.039], [-11.99, 5.72, 9.964], [-4.024, 5.716, 9.979], [-7.987, 5.717, 10.023], [-2.01, 1.278, 10.001], [-9.996, 1.318, 10.069], [-5.997, 1.325, 10.076], [-0.039, 4.401, 11.919], [-4.072, 4.347, 11.952], [-2.027, 2.852, 11.968], [-7.94, 4.406, 12.01], [-9.976, 2.948, 12.058], [-6.065, 2.706, 12.235], [0.001, 5.7, 13.874], [-3.457, 5.16, 14.015], [-10.045, 1.343, 13.974], [-1.971, 1.442, 14.081], [-8.301, 5.453, 14.13], [-6.256, 1.402, 14.47], [-3.943, 1.321, 15.77], [-7.61, 2.38, 16.044], [-11.403, 5.173, 16.114], [-1.732, 2.347, 16.17], [-5.384, 5.16, 16.217], [-9.132, 4.279, 16.218], [-3.244, 4.231, 16.228], [-9.81, 1.434, 16.308], [-2.536, 0.324, 17.631], [-0.312, 1.244, 17.741], [-6.763, 4.043, 17.706], [-0.847, 4.114, 17.734], [-4.59, 2.946, 17.642], [-6.199, 1.197, 17.71], [-10.714, 3.123, 17.687], [-8.365, 5.93, 17.712], [-3.282, 4.142, 19.287], [-9.221, 4.147, 19.264], [-11.399, 5.181, 19.317], [-5.43, 5.167, 19.402], [-3.842, 1.278, 19.423], [-9.822, 1.311, 19.27], [-1.697, 2.313, 19.368], [-7.601, 2.255, 19.389], [-2.436, 0.227, 21.028], [-8.443, 0.235, 20.967], [-4.645, 3.096, 20.994], [-10.623, 3.097, 20.956], [-0.831, 4.111, 20.879], [-6.857, 4.096, 20.951], [-0.24, 1.254, 20.909], [-6.242, 1.249, 21.09], [-3.246, 4.081, 22.619], [-9.281, 4.084, 22.633], [-11.481, 5.12, 22.623], [-5.451, 5.11, 22.657], [-3.802, 1.226, 22.688], [-9.837, 1.223, 22.59], [-1.598, 2.266, 22.642], [-7.66, 2.276, 22.699], [-2.407, 0.249, 24.322], [-8.51, 0.244, 24.308], [-4.606, 3.089, 24.309], [-10.637, 3.102, 24.317], [-0.831, 4.135, 24.318], [-6.85, 4.124, 24.319], [-0.213, 1.277, 24.323], [-6.247, 1.256, 24.369], [-3.223, 4.099, 25.992], [-9.316, 4.118, 26.011], [-11.486, 5.141, 25.991], [-5.377, 5.121, 25.905], [-3.769, 1.249, 25.99], [-9.867, 1.266, 26.065], [-1.587, 2.264, 25.999], [-7.708, 2.305, 25.929]]}}, {"contact_face": "(001)", "contact_strains_percent": [4.9, 0.7], "area_angstrom2": 114.3, "formula": "Ga40In35Ir60P75Si48", "electron_barrier_eV": 0.65, "hole_barrier_eV": 1.09, "interface_energy_J_per_m2": 1.09, "k_mesh": [4, 2, 1], "largest_force_eV_per_angstrom": 0.157, "relaxation_settled": true, "thickest_mixed_layer_angstrom": 0.0, "contact_atoms": 108, "contact_atoms_over_3.6_angstrom_from_the_semiconductors": 64, "structure_from_the_learned_potential": {"lattice_angstrom": [[-8.004, 5.714, 0.0], [-4.002, -11.427, 0.0], [2.306, -2.408, 43.487]], "species": ["Ir", "Ir", "Ir", "Ir", "Ir", "Ir", "Si", "Si", "Si", "Si", "Si", "Si", "Si", "Si", "Si", "Si", "Si", "Si", "Ir", "Ir", "Ir", "Ir", "Ir", "Ir", "Ir", "Ir", "Ir", "Ir", "Ir", "Ir", "P", "P", "P", "P", "P", "Ga", "Ga", "Ga", "Ga", "Ga", "In", "In", "In", "P", "In", "In", "P", "P", "P", "P", "P", "P", "P", "P", "Ga", "P", "Ga", "Ga", "Ga", "Ga", "In", "In", "In", "In", "In", "P", "P", "P", "P", "P", "Ga", "P", "Ga", "P", "Ga", "P", "Ga", "P", "Ga", "P", "P", "In", "P", "In", "P", "In", "P", "In", "P", "In", "Ga", "P", "Ga", "P", "Ga", "P", "Ga", "P", "Ga", "P", "P", "In", "P", "In", "P", "In", "P", "In", "P", "In", "Ga", "P", "Ga", "P", "Ga", "P", "Ga", "P", "Ga", "P", "P", "In", "P", "In", "P", "In", "P", "In", "P", "In", "Ga", "P", "Ga", "P", "Ga", "P", "Ga", "P", "Ga", "P", "P", "P", "P", "P", "P", "In", "In", "In", "In", "In", "Ga", "Ga", "Ga", "P", "Ga", "Ga", "P", "P", "P", "P", "P", "P", "P", "P", "In", "In", "P", "In", "In", "In", "Ga", "Ga", "Ga", "Ga", "Ga", "P", "P", "P", "P", "P", "Ir", "Ir", "Ir", "Ir", "Ir", "Ir", "Ir", "Ir", "Ir", "Ir", "Ir", "Ir", "Si", "Si", "Si", "Si", "Si", "Si", "Si", "Si", "Si", "Si", "Si", "Si", "Ir", "Ir", "Ir", "Ir", "Ir", "Ir", "Ir", "Ir", "Ir", "Ir", "Ir", "Ir", "Si", "Si", "Si", "Si", "Si", "Si", "Si", "Si", "Si", "Si", "Si", "Si", "Ir", "Ir", "Ir", "Ir", "Ir", "Ir", "Ir", "Ir", "Ir", "Ir", "Ir", "Ir", "Si", "Si", "Si", "Si", "Si", "Si", "Si", "Si", "Si", "Si", "Si", "Si", "Ir", "Ir", "Ir", "Ir", "Ir", "Ir"], "cartesian_positions_angstrom": [[-5.017, 3.436, -18.42], [-8.599, -1.145, -18.414], [-3.065, -5.059, -18.408], [-7.758, 5.556, -18.371], [-2.533, 1.647, -18.329], [-5.708, -3.06, -18.176], [-8.068, -3.614, -17.633], [-5.405, -5.458, -17.556], [-2.914, -7.45, -17.613], [-7.423, 3.141, -17.574], [-4.911, 1.023, -17.612], [-2.049, -0.766, -17.494], [-1.97, -3.605, -16.905], [-8.032, -6.488, -16.877], [-7.588, 0.299, -16.86], [-5.546, -8.411, -16.717], [-10.621, -4.489, -16.576], [-4.598, -1.531, -16.497], [-0.922, 0.666, -15.868], [-6.326, 4.503, -15.885], [-7.446, -2.047, -15.817], [-3.95, 2.686, -15.77], [-9.789, -0.1, -15.732], [-4.278, -4.157, -15.731], [-6.042, -6.462, -15.509], [-3.543, -8.139, -15.5], [-2.409, -1.889, -15.386], [-5.767, 0.389, -15.424], [-8.302, -4.664, -15.385], [-8.058, 2.135, -15.332], [-9.454, -2.82, -14.708], [-6.26, -3.678, -14.656], [-5.884, 2.513, -14.473], [-2.496, 1.479, -14.388], [-2.28, -3.989, -14.277], [-8.225, 4.707, -14.216], [-3.942, -6.098, -14.11], [-8.243, -6.719, -14.069], [-7.774, -0.282, -13.994], [-3.892, -0.382, -13.945], [-5.935, -8.67, -12.196], [-6.055, -2.918, -12.158], [-9.911, -2.737, -12.12], [-3.992, -6.997, -11.953], [-6.02, 2.81, -11.909], [-2.03, -2.973, -11.881], [-8.047, 4.305, -11.904], [-7.929, -1.208, -11.85], [-4.022, -1.431, -11.862], [-7.964, -7.167, -11.818], [-10.006, -4.391, -10.155], [-1.995, 1.302, -10.083], [-6.006, -4.402, -10.076], [-5.981, 1.263, -9.953], [-8.018, 5.73, -10.009], [-2.005, -4.492, -9.907], [-8.0, -5.68, -9.983], [-3.979, -0.032, -9.955], [-4.034, -5.742, -9.936], [-7.976, -0.006, -9.854], [-10.021, -2.9, -8.055], [-6.023, -8.599, -8.042], [-5.985, -2.879, -8.031], [-5.982, 2.878, -7.99], [-1.981, -2.838, -7.981], [-7.982, 4.425, -8.012], [-7.994, -7.0, -8.004], [-4.019, -7.059, -7.979], [-3.992, -1.318, -7.972], [-8.006, -1.364, -7.946], [-8.004, -5.714, -6.003], [-6.003, 1.308, -6.003], [-8.004, 0.0, -6.003], [-10.005, -4.406, -6.003], [-4.002, -5.714, -6.003], [-2.001, 1.308, -6.003], [-4.002, 0.0, -6.003], [-6.003, -4.406, -6.003], [0.0, 0.0, -6.003], [-2.001, -4.406, -6.003], [-8.004, -7.021, -4.002], [-6.003, 2.857, -4.002], [-8.004, -1.308, -4.002], [-10.005, -2.857, -4.002], [-4.002, -7.021, -4.002], [-6.003, -8.57, -4.002], [-4.002, -1.308, -4.002], [-6.003, -2.857, -4.002], [-8.004, 4.406, -4.002], [-2.001, -2.857, -4.002], [-8.004, -5.714, -2.001], [-6.003, 1.308, -2.001], [-8.004, 0.0, -2.001], [-10.005, -4.406, -2.001], [-4.002, -5.714, -2.001], [-2.001, 1.308, -2.001], [-4.002, 0.0, -2.001], [-6.003, -4.406, -2.001], [0.0, 0.0, -2.001], [-2.001, -4.406, -2.001], [-8.004, -7.021, 0.0], [-6.003, 2.857, 0.0], [-8.004, -1.308, 0.0], [-10.005, -2.857, 0.0], [-4.002, -7.021, 0.0], [-6.003, -8.57, 0.0], [-4.002, -1.308, 0.0], [-6.003, -2.857, 0.0], [-8.004, 4.406, 0.0], [-2.001, -2.857, 0.0], [-8.004, -5.714, 2.001], [-6.003, 1.308, 2.001], [-8.004, 0.0, 2.001], [-10.005, -4.406, 2.001], [-4.002, -5.714, 2.001], [-2.001, 1.308, 2.001], [-4.002, 0.0, 2.001], [-6.003, -4.406, 2.001], [0.0, 0.0, 2.001], [-2.001, -4.406, 2.001], [-8.004, -7.021, 4.002], [-6.003, 2.857, 4.002], [-8.004, -1.308, 4.002], [-10.005, -2.857, 4.002], [-4.002, -7.021, 4.002], [-6.003, -8.57, 4.002], [-4.002, -1.308, 4.002], [-6.003, -2.857, 4.002], [-8.004, 4.406, 4.002], [-2.001, -2.857, 4.002], [-8.004, -5.714, 6.003], [-6.003, 1.308, 6.003], [-8.004, 0.0, 6.003], [-10.005, -4.406, 6.003], [-4.002, -5.714, 6.003], [-2.001, 1.308, 6.003], [-4.002, 0.0, 6.003], [-6.003, -4.406, 6.003], [0.0, 0.0, 6.003], [-2.001, -4.406, 6.003], [-4.012, -1.369, 7.942], [-8.002, 4.394, 7.972], [-8.027, -1.349, 7.978], [-3.999, -7.0, 8.002], [-7.99, -7.002, 8.01], [-5.992, 2.874, 7.982], [-5.989, -8.549, 7.987], [-1.99, -2.882, 8.031], [-10.032, -2.886, 8.043], [-6.026, -2.906, 8.06], [-3.99, -0.01, 9.849], [-8.048, -0.042, 9.943], [-7.995, 5.68, 9.955], [-6.024, 1.213, 9.904], [-4.008, -5.69, 9.988], [-8.03, -5.7, 10.007], [-1.995, 1.257, 9.943], [-2.014, -4.412, 10.073], [-10.012, -4.417, 10.081], [-6.011, -4.397, 10.161], [-3.973, -7.187, 11.815], [-8.035, 4.28, 11.86], [-3.944, -1.218, 11.841], [-8.068, -7.132, 11.894], [-6.05, 2.727, 11.88], [-6.04, -8.628, 11.899], [-8.013, -1.311, 11.959], [-5.922, -2.748, 12.138], [-2.065, -2.915, 12.139], [-9.956, -2.985, 12.208], [-7.895, 5.316, 13.953], [-3.771, -0.286, 13.979], [-4.273, -6.717, 14.059], [-7.95, -0.431, 14.122], [-8.246, -6.718, 14.201], [-6.308, 1.714, 14.27], [-10.503, -4.247, 14.42], [-5.893, -8.936, 14.452], [-2.259, -3.666, 14.628], [-5.459, -2.798, 14.729], [-4.073, 2.118, 15.313], [-4.291, -4.654, 15.372], [-1.774, 0.38, 15.424], [-6.411, 3.814, 15.394], [-7.54, -2.441, 15.567], [-10.063, -0.768, 15.508], [-8.292, 1.535, 15.69], [-5.794, -0.128, 15.7], [-3.971, -8.744, 15.776], [-3.423, -2.045, 15.816], [-6.328, -6.934, 15.807], [-8.918, -5.061, 15.9], [-0.587, -1.527, 16.497], [-6.597, -4.513, 16.603], [-9.584, -2.72, 16.71], [-3.612, 0.276, 16.852], [-4.064, -6.487, 16.87], [-6.001, 2.08, 16.893], [-10.006, -6.466, 17.522], [-4.942, -10.412, 17.625], [-7.476, -8.358, 17.502], [-6.963, -1.857, 17.743], [-9.474, 0.241, 17.541], [-4.016, -3.585, 17.605], [-1.653, -3.097, 18.178], [-10.605, -4.04, 18.323], [-7.63, -6.034, 18.35], [-7.151, 0.637, 18.351], [-4.636, -1.167, 18.408], [-5.164, -7.931, 18.398], [-5.966, -3.713, 18.89], [-2.965, 1.232, 18.981], [-3.443, -5.514, 19.04], [-7.969, 4.895, 18.834], [-9.005, -1.592, 19.001], [-5.429, 3.038, 19.018], [-5.811, -6.114, 19.886], [-2.551, -1.375, 19.682], [-3.243, -8.006, 19.847], [-7.852, 2.487, 19.792], [-8.572, -4.238, 19.684], [-5.265, 0.591, 19.871], [-8.373, -6.834, 20.589], [-5.094, -2.118, 20.636], [-5.784, -8.782, 20.653], [-2.387, -3.981, 20.553], [-11.092, -5.006, 20.564], [-7.813, -0.213, 20.599], [-4.18, 2.039, 21.519], [-4.849, -4.608, 21.541], [-1.462, 0.062, 21.373], [-10.235, -0.792, 21.548], [-6.896, 4.001, 21.468], [-7.488, -2.76, 21.347], [-6.537, -6.997, 22.077], [-3.15, -2.284, 22.013], [-3.827, -8.948, 21.977], [-8.53, 1.582, 21.993], [-9.175, -5.097, 22.015], [-5.896, -0.302, 21.997], [-6.803, -4.509, 22.873], [-3.394, 0.231, 22.814], [-4.08, -6.337, 22.972], [-0.79, -1.69, 22.898], [-9.419, -2.603, 22.819], [-6.073, 2.265, 22.894], [-7.536, -8.553, 23.731], [-4.211, -3.716, 23.778], [-4.852, -10.448, 23.593], [-9.556, 0.096, 23.72], [-10.26, -6.546, 23.688], [-6.91, -1.832, 23.562], [-7.776, -5.99, 24.657], [-4.606, -1.158, 24.488], [-5.054, -7.945, 24.476], [-1.682, -3.208, 24.621], [-10.587, -4.021, 24.494], [-7.111, 0.695, 24.49]]}, "structure_relaxed_in_r2scan": {"lattice_angstrom": [[-8.004, 5.714, 0.0], [-4.002, -11.427, 0.0], [2.291, -2.392, 43.402]], "species": ["Ir", "Ir", "Ir", "Ir", "Ir", "Ir", "Si", "Si", "Si", "Si", "Si", "Si", "Si", "Si", "Si", "Si", "Si", "Si", "Ir", "Ir", "Ir", "Ir", "Ir", "Ir", "Ir", "Ir", "Ir", "Ir", "Ir", "Ir", "P", "P", "P", "P", "P", "Ga", "Ga", "Ga", "Ga", "Ga", "In", "In", "In", "P", "In", "In", "P", "P", "P", "P", "P", "P", "P", "P", "Ga", "P", "Ga", "Ga", "Ga", "Ga", "In", "In", "In", "In", "In", "P", "P", "P", "P", "P", "Ga", "P", "Ga", "P", "Ga", "P", "Ga", "P", "Ga", "P", "P", "In", "P", "In", "P", "In", "P", "In", "P", "In", "Ga", "P", "Ga", "P", "Ga", "P", "Ga", "P", "Ga", "P", "P", "In", "P", "In", "P", "In", "P", "In", "P", "In", "Ga", "P", "Ga", "P", "Ga", "P", "Ga", "P", "Ga", "P", "P", "In", "P", "In", "P", "In", "P", "In", "P", "In", "Ga", "P", "Ga", "P", "Ga", "P", "Ga", "P", "Ga", "P", "P", "P", "P", "P", "P", "In", "In", "In", "In", "In", "Ga", "Ga", "Ga", "P", "Ga", "Ga", "P", "P", "P", "P", "P", "P", "P", "P", "In", "In", "P", "In", "In", "In", "Ga", "Ga", "Ga", "Ga", "Ga", "P", "P", "P", "P", "P", "Ir", "Ir", "Ir", "Ir", "Ir", "Ir", "Ir", "Ir", "Ir", "Ir", "Ir", "Ir", "Si", "Si", "Si", "Si", "Si", "Si", "Si", "Si", "Si", "Si", "Si", "Si", "Ir", "Ir", "Ir", "Ir", "Ir", "Ir", "Ir", "Ir", "Ir", "Ir", "Ir", "Ir", "Si", "Si", "Si", "Si", "Si", "Si", "Si", "Si", "Si", "Si", "Si", "Si", "Ir", "Ir", "Ir", "Ir", "Ir", "Ir", "Ir", "Ir", "Ir", "Ir", "Ir", "Ir", "Si", "Si", "Si", "Si", "Si", "Si", "Si", "Si", "Si", "Si", "Si", "Si", "Ir", "Ir", "Ir", "Ir", "Ir", "Ir"], "cartesian_positions_angstrom": [[-4.991, 3.397, -18.418], [-8.492, -1.213, -18.418], [-3.024, -5.051, -18.444], [-7.802, 5.576, -18.323], [-2.53, 1.633, -18.317], [-5.841, -2.994, -18.178], [-8.138, -3.698, -17.647], [-5.35, -5.422, -17.574], [-2.87, -7.36, -17.537], [-7.388, 3.149, -17.597], [-4.907, 1.014, -17.597], [-2.067, -0.754, -17.411], [-1.985, -3.597, -16.872], [-8.035, -6.496, -16.883], [-7.559, 0.308, -16.892], [-5.551, -8.403, -16.688], [-10.643, -4.489, -16.539], [-4.626, -1.549, -16.46], [-0.918, 0.676, -15.817], [-6.302, 4.478, -15.887], [-7.445, -2.061, -15.825], [-3.921, 2.714, -15.769], [-9.78, -0.076, -15.789], [-4.281, -4.11, -15.804], [-6.047, -6.418, -15.505], [-3.556, -8.113, -15.473], [-2.36, -1.893, -15.322], [-5.761, 0.37, -15.408], [-8.341, -4.676, -15.389], [-8.049, 2.11, -15.312], [-9.446, -2.784, -14.728], [-6.274, -3.714, -14.651], [-5.878, 2.507, -14.444], [-2.497, 1.512, -14.329], [-2.315, -4.022, -14.248], [-8.184, 4.696, -14.218], [-3.928, -6.047, -14.125], [-8.235, -6.736, -14.07], [-7.788, -0.304, -14.044], [-3.853, -0.356, -13.96], [-5.95, -8.672, -12.163], [-6.077, -2.941, -12.183], [-9.932, -2.724, -12.13], [-4.022, -6.994, -11.962], [-6.006, 2.83, -11.9], [-2.057, -2.971, -11.888], [-8.06, 4.291, -11.899], [-7.939, -1.208, -11.884], [-4.053, -1.43, -11.882], [-7.961, -7.153, -11.801], [-10.008, -4.385, -10.157], [-1.997, 1.288, -10.066], [-6.006, -4.394, -10.073], [-5.986, 1.253, -9.962], [-8.009, 5.719, -10.012], [-2.017, -4.494, -9.914], [-8.0, -5.67, -9.984], [-3.987, -0.041, -9.97], [-4.041, -5.746, -9.942], [-7.986, -0.009, -9.881], [-10.023, -2.898, -8.064], [-6.029, -8.598, -8.042], [-5.989, -2.877, -8.035], [-5.986, 2.869, -8.004], [-1.987, -2.843, -7.992], [-7.987, 4.42, -8.005], [-8.002, -6.999, -7.999], [-4.024, -7.059, -7.974], [-3.996, -1.319, -7.972], [-8.009, -1.358, -7.953], [-8.004, -5.714, -6.003], [-6.003, 1.308, -6.003], [-8.004, 0.0, -6.003], [-10.005, -4.406, -6.003], [-4.002, -5.714, -6.003], [-2.001, 1.308, -6.003], [-4.002, 0.0, -6.003], [-6.003, -4.406, -6.003], [0.0, 0.0, -6.003], [-2.001, -4.406, -6.003], [-8.004, -7.021, -4.002], [-6.003, 2.857, -4.002], [-8.004, -1.308, -4.002], [-10.005, -2.857, -4.002], [-4.002, -7.021, -4.002], [-6.003, -8.57, -4.002], [-4.002, -1.308, -4.002], [-6.003, -2.857, -4.002], [-8.004, 4.406, -4.002], [-2.001, -2.857, -4.002], [-8.004, -5.714, -2.001], [-6.003, 1.308, -2.001], [-8.004, 0.0, -2.001], [-10.005, -4.406, -2.001], [-4.002, -5.714, -2.001], [-2.001, 1.308, -2.001], [-4.002, 0.0, -2.001], [-6.003, -4.406, -2.001], [0.0, 0.0, -2.001], [-2.001, -4.406, -2.001], [-8.004, -7.021, 0.0], [-6.003, 2.857, 0.0], [-8.004, -1.308, 0.0], [-10.005, -2.857, 0.0], [-4.002, -7.021, 0.0], [-6.003, -8.57, 0.0], [-4.002, -1.308, 0.0], [-6.003, -2.857, 0.0], [-8.004, 4.406, 0.0], [-2.001, -2.857, 0.0], [-8.004, -5.714, 2.001], [-6.003, 1.308, 2.001], [-8.004, 0.0, 2.001], [-10.005, -4.406, 2.001], [-4.002, -5.714, 2.001], [-2.001, 1.308, 2.001], [-4.002, 0.0, 2.001], [-6.003, -4.406, 2.001], [0.0, 0.0, 2.001], [-2.001, -4.406, 2.001], [-8.004, -7.021, 4.002], [-6.003, 2.857, 4.002], [-8.004, -1.308, 4.002], [-10.005, -2.857, 4.002], [-4.002, -7.021, 4.002], [-6.003, -8.57, 4.002], [-4.002, -1.308, 4.002], [-6.003, -2.857, 4.002], [-8.004, 4.406, 4.002], [-2.001, -2.857, 4.002], [-8.004, -5.714, 6.003], [-6.003, 1.308, 6.003], [-8.004, 0.0, 6.003], [-10.005, -4.406, 6.003], [-4.002, -5.714, 6.003], [-2.001, 1.308, 6.003], [-4.002, 0.0, 6.003], [-6.003, -4.406, 6.003], [0.0, 0.0, 6.003], [-2.001, -4.406, 6.003], [-4.009, -1.367, 7.949], [-8.001, 4.396, 7.978], [-8.025, -1.354, 7.973], [-4.004, -7.0, 8.0], [-7.99, -7.006, 8.008], [-5.992, 2.871, 7.991], [-5.991, -8.558, 8.002], [-1.986, -2.881, 8.034], [-10.035, -2.884, 8.043], [-6.022, -2.909, 8.075], [-3.985, -0.018, 9.872], [-8.041, -0.05, 9.942], [-7.988, 5.678, 9.974], [-6.021, 1.206, 9.903], [-4.004, -5.679, 9.989], [-8.022, -5.702, 10.01], [-1.991, 1.251, 9.96], [-2.001, -4.411, 10.063], [-10.009, -4.414, 10.075], [-6.01, -4.39, 10.18], [-3.964, -7.156, 11.813], [-8.048, 4.293, 11.889], [-3.932, -1.23, 11.869], [-8.097, -7.139, 11.891], [-6.082, 2.714, 11.882], [-6.025, -8.583, 11.881], [-8.027, -1.308, 11.964], [-5.927, -2.735, 12.176], [-2.057, -2.941, 12.146], [-9.966, -2.978, 12.202], [-7.843, 5.331, 13.988], [-3.745, -0.318, 14.017], [-4.324, -6.7, 14.063], [-7.941, -0.401, 14.126], [-8.24, -6.721, 14.199], [-6.337, 1.696, 14.252], [-10.496, -4.225, 14.385], [-5.892, -8.914, 14.417], [-2.236, -3.682, 14.614], [-5.448, -2.674, 14.801], [-4.061, 2.092, 15.319], [-4.296, -4.607, 15.338], [-1.75, 0.39, 15.402], [-6.36, 3.817, 15.378], [-7.569, -2.416, 15.58], [-10.09, -0.741, 15.46], [-8.271, 1.551, 15.712], [-5.753, -0.157, 15.668], [-3.965, -8.698, 15.759], [-3.339, -2.037, 15.874], [-6.348, -6.915, 15.814], [-8.888, -5.051, 15.893], [-0.584, -1.523, 16.476], [-6.591, -4.49, 16.593], [-9.618, -2.716, 16.665], [-3.57, 0.26, 16.866], [-4.094, -6.444, 16.835], [-6.013, 2.053, 16.868], [-10.016, -6.431, 17.489], [-4.952, -10.406, 17.607], [-7.477, -8.37, 17.496], [-6.971, -1.82, 17.743], [-9.469, 0.219, 17.487], [-3.993, -3.569, 17.615], [-1.606, -3.139, 18.178], [-10.66, -4.003, 18.291], [-7.627, -6.055, 18.341], [-7.197, 0.656, 18.358], [-4.641, -1.156, 18.42], [-5.181, -7.922, 18.384], [-5.981, -3.693, 18.828], [-3.0, 1.226, 19.004], [-3.42, -5.541, 18.963], [-7.971, 4.904, 18.797], [-9.04, -1.603, 19.009], [-5.437, 3.059, 18.95], [-5.807, -6.097, 19.869], [-2.516, -1.363, 19.637], [-3.265, -7.969, 19.843], [-7.819, 2.521, 19.8], [-8.565, -4.211, 19.64], [-5.289, 0.613, 19.87], [-8.362, -6.816, 20.591], [-5.058, -2.05, 20.656], [-5.822, -8.827, 20.628], [-2.359, -3.998, 20.495], [-11.095, -4.964, 20.516], [-7.891, -0.248, 20.598], [-4.251, 2.158, 21.468], [-4.793, -4.568, 21.45], [-1.357, 0.031, 21.312], [-10.313, -0.655, 21.489], [-6.815, 4.052, 21.423], [-7.356, -2.805, 21.285], [-6.447, -6.99, 22.093], [-3.037, -2.293, 21.965], [-3.836, -8.879, 21.943], [-8.478, 1.633, 21.994], [-9.173, -5.026, 21.939], [-5.989, -0.198, 21.981], [-6.79, -4.549, 22.82], [-3.391, 0.275, 22.694], [-4.132, -6.328, 22.967], [-0.755, -1.698, 22.869], [-9.392, -2.538, 22.692], [-6.123, 2.267, 22.897], [-7.561, -8.539, 23.699], [-4.165, -3.632, 23.661], [-4.831, -10.422, 23.52], [-9.609, 0.12, 23.699], [-10.239, -6.488, 23.634], [-6.878, -1.854, 23.493], [-7.907, -5.892, 24.593], [-4.612, -1.144, 24.359], [-5.004, -8.02, 24.427], [-1.682, -3.212, 24.592], [-10.532, -4.041, 24.416], [-7.138, 0.724, 24.494]]}}], "notes_on_the_results": {"notes": ["the search could add or remove atoms at the chemical potentials given, as if from a reservoir, and the interface energy includes what that gained; had the two crystals been their only source, with pure elements left over or the alloy's proportions shifted, the same cells would give 1.39 J/m², or less if those elements reacted in turn", "the learned potential has this contact's own cell up to 5% from r²SCAN's, so its choice of cells, and the strain energy that the interface energy rests on, are less sure"]}, "run_times": ["structure search with the learned potential PET-MAD, 4 runs (162 to 258 atoms): 985 to 1,725 s each on 16 vCPUs (AMD EPYC, Intel Xeon).", "r²SCAN relaxation in our DFT code, 3 runs (162 to 226 atoms): 457 to 713 s each on 16 vCPUs (AMD EPYC).", "r²SCAN single point in our DFT code (183 atoms): 1,083 s on 16 vCPUs (AMD EPYC).", "r²SCAN single point in our DFT code, 2 runs (226 to 258 atoms): 187 to 271 s each on 60 vCPUs (Intel Xeon).", "r²SCAN single point in our DFT code (162 atoms): 205 s on 16 vCPUs (AMD EPYC).", "r²SCAN relaxation in our DFT code (258 atoms): 1,061 s on 60 vCPUs (AMD EPYC)."]}